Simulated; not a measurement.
{"formula": "Ca2(Se2O5)(SeO3)", "space_group": "P-1", "property": "point defect", "of": {"defect": "S on O's site", "site": ["O", "2i", 0.2486, 0.0731, 0.9628]}, "method": {"name": "DD-RSH-CAM supercell at one k-point, with the atoms held where r²SCAN left them after a search in PBEsol, and corrected for its size", "program": "VASP 6.6.1, with our DFT code for the band gap and the permittivities, and pydefect 0.10.1 for the correction"}, "notes": ["No charge more positive than +4 was calculated, though it may reach one, so a level may be missing. An electron that might trap itself beside it wasn't sought. Only the nearest neighbours are listed, so longer bonds may be left out.", "In our tests on nine oxides of Zn, Cd or main-group metals, DD-RSH-CAM's gap was always wider than the measured one, by 0.7 eV on average. So this gap may be too wide, and levels may lie nearer one edge or both than is given.", "The remaining notes are on the crystal's structure and ground state.", "The gap in r²SCAN is typically 20 to 30% too narrow, by our tests."], "caution": "Some of these results are doubtful; see the notes after them.", "structure": {"cell": {"a": 5.521, "b": 8.255, "c": 8.725, "alpha": 92.8, "beta": 95.91, "gamma": 97.33}, "sites": [["Ca", "2i", 0.2079, 0.3392, 0.0381], ["Ca", "2i", 0.258, 0.5442, 0.6525], ["Se", "2i", 0.225, 0.1774, 0.4207], ["Se", "2i", 0.2734, 0.9435, 0.8177], ["Se", "2i", 0.3242, 0.6899, 0.2396], ["O", "2i", 0.0054, 0.0222, 0.3112], ["O", "2i", 0.0484, 0.3147, 0.4782], ["O", "2i", 0.0484, 0.5733, 0.1788], ["O", "2i", 0.1819, 0.7547, 0.8702], ["O", "2i", 0.2486, 0.0731, 0.9628], ["O", "2i", 0.3674, 0.2668, 0.2798], ["O", "2i", 0.4114, 0.6267, 0.4159], ["O", "2i", 0.4903, 0.4178, 0.86]], "relaxed_in": "r²SCAN", "starting_structure": "a calculated one from the Materials Project"}, "values": {"host_band_gap_eV": 6.7, "stable_charges": null, "transition_levels": [{"charges": "+4/+2", "above_valence_band_eV": 2.03, "below_conduction_band_eV": 4.67}, {"charges": "+2/0", "above_valence_band_eV": 2.45, "below_conduction_band_eV": 4.25}, {"charges": "0/-2", "above_valence_band_eV": null, "below_conduction_band_eV": null}]}, "ground_state": {"method": "r²SCAN", "program": "our DFT code", "energy_above_hull_meV_per_atom": 0, "magnetic_order": "none"}, "notes_on_the_results": {"notes": ["Charges from +4 to −2 were calculated, in a supercell of 78 atoms whose images lie 10.5 Å apart. There, at one mean-value k-point, away from Γ, VASP relaxed 25 defect structures with PBEsol, and then, with r²SCAN, the best at each charge that the defect held. A relaxation stops, often at its first step in the second functional, once it is predicted to gain under 4 meV more in the first or 8 meV in the second, and that gain is counted. One that runs out of steps may have up to 50 meV left. The size correction (after Kumagai and Oba) uses a static permittivity of 6.0 to 11.7 by axis. Of three sites it is on the one that is lowest at a charge of 0, by 0.50 and 0.77 eV in PBEsol. Its other charges were started only there, and on another site its levels may differ. Of the eight sites that O has, only three were calculated.", "VASP then ran DD-RSH-CAM on seven of the defect's structures and on the perfect cell, with the atoms held. Those are the states that were stable in r²SCAN or might become so, and the hybrid hasn't tested any other charge. The valence-band top is the perfect cell's highest level, moved by r²SCAN's step from its k-point to the true top, and the gap of 6.7 eV is DD-RSH-CAM's by our DFT code. DD-RSH-CAM's share of exact exchange falls from 100% at short range to 31% at long range, which is the inverse of the crystal's electronic permittivity, and is half way between at 0.4 Å.", "The study in r²SCAN has these doubts. At a charge of −1, but for the move of the conduction-band bottom to HSE06's, electrons are bound hardly more deeply than in the perfect crystal, if at all, and may lie on the host. So that charge isn't counted. Whether a charge more negative than 0 is stable isn't known, since that turns on an energy that this method can't give. The hybrid ran only on its structures, so a level beside a charge of −1 isn't settled here either.", "As the Fermi level rises through the gap, the defect's charge seems to go from +4 to +2, then 0, then −2. (+4/+2) lies 2.03 eV above the valence-band top and 4.67 eV below the conduction-band bottom. It takes more than one electron at once (negative U), and there the charge +3 lies 0.17 eV higher. (+2/0) lies 2.45 eV above the valence-band top and 4.25 eV below the conduction-band bottom. It takes more than one electron at once (negative U), and there the charge +1 lies 0.34 eV higher. (0/−2) isn't settled, and came out 4.78 eV above the valence-band top and 1.91 eV below the conduction-band bottom. It takes more than one electron at once, but there the charge −1 lies 0.08 eV higher, so near that a negative U isn't shown.", "Counting from the valence-band top, the study from r²SCAN's energies, in HSE06's gap of 4.9 eV, has (+4/+2) at 1.05 eV; (+2/0) at 1.41 eV; (0/−1) at 3.47 eV; (−1/−2) at 3.47 eV. That puts (+4/+2) 3.87 eV, (+2/0) 3.51 eV, (0/−1) 1.46 eV and (−1/−2) 1.45 eV below HSE06's conduction-band bottom. Not all of that study's levels are settled.", "At a charge of 0, it has 1 Se at 2.08 Å and 1 Ca at 2.72 Å, where O had 1 Se at 1.65 Å and 1 Ca at 2.31 Å, and lies 0.5 Å off the site. At a charge of −2, it has 2 Se at 2.10 to 2.44 Å and 1 Ca at 2.74 Å, where O had 1 Se at 1.65 Å and 1 Ca at 2.31 Å, and lies 0.7 Å off the site. At a charge of +2, it has 1 O at 1.64 Å, where O had 1 Se at 1.65 Å and 1 Ca at 2.31 Å (of which 1 Ca is now 2.92 Å away and 1 Se is now 2.25 Å away), and lies 0.9 Å off the site. At a charge of +4, it has 2 O at 1.50 Å, where O had 1 Se at 1.65 Å and 1 Ca at 2.31 Å (of which 1 Ca is now 2.89 Å away and 1 Se is now 2.44 Å away), and lies 1.1 Å off the site, and 2 O atoms have moved 0.8 to 0.9 Å off their sites.", "At a charge of +4, DD-RSH-CAM leaves a force of 3.1 eV/Å, net of any in the perfect cell, on an atom, so that state might gain up to some tenths of an eV by relaxing."], "on_the_method": {"known_error": "This sort of defect wasn't checked systematically, but donors' levels deeper than 0.1 eV were 0.4 eV from measured ones on average, and anion vacancies' 0.2 eV."}}, "run_times": {"this_property": ["Our DFT code, r²SCAN DFPT permittivity and Born charges with their ground state (26 atoms, 24 k-points, further k-points of its own for the field's response): 26 s on 16 vCPUs (AMD EPYC).", "Our DFT code, RPA@r²SCAN dielectric matrix at one q-point with its ground state (26 atoms, 2 k-points, 1,633 empty bands, 150 eV screening cutoff): 67 s on 16 vCPUs (AMD EPYC).", "Our DFT code, DD-RSH-CAM single point (26 atoms, 18 k-points): 3.1 min on 16 vCPUs (AMD EPYC).", "Our DFT code, DD-RSH-CAM's screened stand-in single point with band energies (26 atoms, 18 k-points, bands at 2 k-points): 3.6 min on 16 vCPUs (AMD EPYC).", "Our DFT code, r²SCAN single point (26 atoms, 24 k-points): 18 s on 4 vCPUs (AMD EPYC).", "Our DFT code, HSE06 single point with band energies (26 atoms, 18 k-points, bands at 2 k-points): 3.3 min on 16 vCPUs (AMD EPYC).", "Our DFT code, r²SCAN single point with band energies (26 atoms, 64 k-points, bands at 4 k-points): 13 s on 16 vCPUs (AMD EPYC).", "Our DFT code, r²SCAN DFPT Γ-point phonons, permittivity and Born charges with their ground state (26 atoms, 24 k-points, further k-points of its own for the field's response): 90 s on 16 vCPUs (AMD EPYC).", "pydefect, finite-size charge corrections, 31 runs: 2 to 4 s each on 4 vCPUs (AMD EPYC), summing to 75 s.", "Its runs, timed or not, include those on the perfect crystal, and the semilocal search for the defect's structures."]}}